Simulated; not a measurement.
{"formula": "LaVOS2", "space_group": "C2/m", "property": "dielectric response", "method": {"name": "r²SCAN+U (U = 1 eV on V) finite displacements for the vibrations and the Born charges, by forces and Berry phases, and PBEsol+U (U = 2.4 eV on V) perturbation theory for the electronic permittivity, at 0 K, in its magnetic order", "program": "dft", "known_error": "In our tests on magnetic insulators, nearly all with a U, PBEsol's electronic permittivity on its own structures was typically 17% above the measured one (17 crystals, whose mean errors ran from 5 to 40%), and in CrN, where it stood in as it does here, both permittivities were about 35% above those of one measured film."}, "notes": ["The indices and the reflectance, at normal incidence, hold well below the gap and above the vibrations, and the polarisability is by Clausius and Mossotti's relation. A single permittivity is a mean over directions, and the single index and the reflectance follow from the mean electronic permittivity. The principal indices are listed lowest first, and the birefringence is their spread.", "Tensors have x along a and y in the plane of a and b.", "The listed frequencies are harmonic, at Γ and transverse, with each degenerate set given once. Stability away from Γ wasn't calculated.", "The static permittivity is for a cell that keeps its shape, so it leaves out any part from a piezoelectric strain.", "The remaining notes are on the crystal's structure and ground state.", "r²SCAN can choose the wrong magnetic order, or give one to a crystal that really has none."], "caution": "Some of these results are doubtful; see the notes after them.", "structure": {"cell": {"a": 11.532, "b": 3.764, "c": 8.115, "beta": 90.5}, "sites": [["La", "4i", 0.2358, 0, 0.7097], ["V", "2a", 0, 0, 0], ["V", "2d", 0, 0.5, 0.5], ["O", "4i", 0.3357, 0, 0.4409], ["S", "4i", 0.041, 0, 0.301], ["S", "4i", 0.3646, 0, 0.035]], "relaxed_in": "r²SCAN", "starting_structure": "a guess, made by putting other elements into another crystal's structure, and relaxing or resizing it with learned potentials"}, "values": {"static_permittivity": 19.9, "electronic_permittivity": 8.85, "ionic_permittivity": 11.1, "refractive_index": 2.98, "principal_refractive_indices": [2.848, 2.973, 3.1], "birefringence": 0.252, "reflectance_below_the_gap": 0.247, "electronic_polarisability_Å3_per_formula_unit": 15.3, "static_permittivity_tensor": [[19.0, 0, -0.8], [0, 20.4, 0], [-0.8, 0, 20.4]], "electronic_permittivity_tensor": [[8.79, 0, -0.18], [0, 9.61, 0], [-0.18, 0, 8.16]], "born_charges_e": [{"site": "La", "mean": 4.46, "tensor": [[4.59, -0.01, -0.16], [-0.05, 4.21, 0.06], [-0.17, -0.01, 4.56]]}, {"site": "V1", "mean": 3.32, "tensor": [[2.9, -0.94, 0.35], [-0.74, 3.37, 0.13], [0.25, 0.12, 3.69]]}, {"site": "V2", "mean": 3.19, "tensor": [[3.15, -0.06, 0.63], [0.15, 4.09, 0.24], [0.35, 0.17, 2.31]]}, {"site": "O", "mean": -3.05, "tensor": [[-3.02, -0.24, -0.61], [-0.19, -2.71, -0.01], [-0.34, 0.01, -3.43]]}, {"site": "S1", "mean": -2.17, "tensor": [[-2.66, 0.21, 0.14], [0.19, -1.93, -0.09], [0.12, -0.01, -1.91]]}, {"site": "S2", "mean": -2.49, "tensor": [[-1.93, 0, 0.14], [0.1, -3.3, 0.1], [0.09, 0.05, -2.23]]}], "infrared_active_frequencies_cm-1": [87, 88, 99, 118, 119, 124, 126, 137, 142, 144, 156, 170, 200, 219, 229, 231, 239, 259, 275, 275, 282, 286, 291, 293, 309, 311, 317, 341, 367, 370, 380, 470, 529], "permittivity_that_each_adds": [0.06, 0.01, 0.02, 0.63, 0.02, 0.09, 0.24, 0.0, 0.77, 0.71, 0.0, 1.6, 0.0, 0.07, 1.79, 0.09, 0.08, 0.69, 0.63, 0.05, 0.3, 0.57, 0.09, 0.48, 0.02, 0.15, 0.0, 0.7, 0.53, 0.0, 0.01, 0.66, 0.0], "other_optical_frequencies_cm-1": [65, 81, 100, 105, 141, 154, 170, 175, 182, 215, 230, 233, 243, 245, 279, 293, 320, 325, 331, 367, 371, 388, 545, 553], "highest_polar_longitudinal_frequency_cm-1": 537}, "ground_state": {"method": "r²SCAN", "program": "dft", "energy_above_hull_meV_per_atom": 3, "magnetic_order": "antiferromagnetic", "kind_of_order_is_decided_in_this_method": false}, "notes_on_the_results": {"notes": ["In r²SCAN the gap is under 0.3 eV, so the crystal was relaxed again in r²SCAN+U, with a U of 1 eV on V. These results are for that crystal, and the structure that is given is the one from which it began. The new cell is 0.7% larger, with the space group P2_1/c, and its gap on the k-mesh is 0.62 eV. Any axes, sites and symmetries in these results are that group's.", "Perturbation theory here doesn't take r²SCAN with spin, so the electronic permittivity is PBEsol+U's, on the same structure. HSE06 gave no electronic permittivity. The response to a field didn't converge with the k-points of our usual mesh, and no finer one was run. So PBEsol stood in for HSE06, with a U of 2.4 eV on V. In our tests PBEsol+U's value was 8 to 34% above HSE06's in seven magnets, and 81% in one with a narrow gap, so it doesn't compare well with another crystal's in HSE06.", "Of the 11.1 that the ions add to the mean permittivity, 1.79 comes from the vibration at 229 cm⁻¹ (kinetic energy 50% S and 41% V) and 1.60 from that at 170 cm⁻¹ (65% S and 19% La). The lowest vibration that adds 0.1 or more is at 118 cm⁻¹ (37% V, 36% La and 26% S), and adds 0.63. The polar vibrations' mean frequency, weighted by what each adds and taken over inverse squares, is 196 cm⁻¹.", "The lowest optical vibration's kinetic energy is 84% La and 12% S, and the highest one's 95% O.", "With so narrow a gap the electronic permittivity can be far off.", "For comparison, the crystal was relaxed again and calculated wholly in PBEsol, with a U of 2.4 eV on V. Against the new cell's, its volume there is 3.4% smaller. Its gap on the k-mesh is then 0.49 eV. That gives a mean electronic permittivity of 9.18 and a static one of 19.7, with the lowest vibration at 73 cm⁻¹. That relaxation, and any run in PBEsol with phonons or Berry phases, count in this record's times, but not in its values.", "A separate calculation in HSE06, on the structure that is given, and free to go on to a finer k-mesh, gave a mean electronic permittivity of 7.07.", "The remaining notes are on the crystal's structure and ground state.", "The magnetic order is undecided, since the lowest states are too close to rank with confidence.", "Without a U, the gap in r²SCAN of a compound with moments on an open d shell can be several times too narrow."]}, "run_times": {"this_property": ["r²SCAN+U single point, 4 runs (20 atoms, spin-polarised): from 21 s (16 k-points, light settings) to 26 s (24 k-points) on 4 vCPUs (AMD EPYC), summing to 97 s.", "r²SCAN+U single point, 3 runs (20 atoms, spin-polarised): from 18 s (24 k-points) to 68 s (128 k-points) on 16 vCPUs (AMD EPYC), summing to 1.8 min.", "r²SCAN+U search for the lowest filling of the orbitals, 3 runs (20 atoms, 8 k-points, spin-polarised, light settings): 37 s to 4.1 min each on 4 vCPUs (AMD EPYC), summing to 7.0 min.", "r²SCAN+U relaxation, 4 runs (20 atoms, spin-polarised): from 26 s (48 k-points, 2 steps) to 78 s (48 k-points, 6 steps) on 16 vCPUs (AMD EPYC), summing to 3.5 min.", "r²SCAN+U single point with band energies, 2 runs (20 atoms, 120 k-points, spin-polarised): 38 s (bands at 195 k-points) and 46 s (bands at 38 k-points) on 16 vCPUs (AMD EPYC).", "r²SCAN+U finite-difference Γ-point phonons with their ground state (20 atoms, 72 k-points, spin-polarised): 48 min on 16 vCPUs (AMD EPYC).", "r²SCAN+U single point with Berry-phase polarisation, 31 runs (20 atoms, 200 k-points, spin-polarised): 72 s to 2.8 min each on 16 vCPUs, summing to 74 min.", "HSE06 single point (20 atoms, 24 k-points, spin-polarised): 38 min on 16 vCPUs (AMD EPYC).", "HSE06 DFPT permittivity and Born charges with their ground state (20 atoms, 24 k-points, spin-polarised): 84 min on 32 vCPUs (AMD EPYC).", "PBEsol+U single point, 18 runs (20 atoms, spin-polarised): from 13 s (16 k-points, light settings) to 38 s (24 k-points) on 4 vCPUs (AMD EPYC), summing to 7.5 min.", "PBEsol+U single point, 2 runs (20 atoms, spin-polarised): 33 s (120 k-points) and 46 s (128 k-points) on 16 vCPUs (AMD EPYC).", "PBEsol+U search for the lowest filling of the orbitals, 3 runs (20 atoms, 8 k-points, spin-polarised, light settings): 21 s to 4.1 min each on 4 vCPUs (AMD EPYC), summing to 5.1 min.", "PBEsol+U single point with band energies, 6 runs (20 atoms, 120 k-points, spin-polarised): from 27 s (bands at 15 k-points) to 56 s (bands at 215 k-points) on 16 vCPUs (AMD EPYC), summing to 4.1 min.", "PBEsol+U DFPT permittivity and Born charges with their ground state (20 atoms, 72 k-points, further k-points of its own for the field's response, spin-polarised): 16 min on 16 vCPUs (AMD EPYC).", "PBEsol+U relaxation, 2 runs (20 atoms, spin-polarised): 48 s (120 k-points, 2 steps) and 59 s (48 k-points, 12 steps) on 16 vCPUs (AMD EPYC).", "PBEsol+U DFPT Γ-point phonons, permittivity and Born charges with their ground state (20 atoms, 72 k-points, spin-polarised): 1.9 h on 16 vCPUs (AMD EPYC).", "Together these used 127 vCPU-hours."]}}